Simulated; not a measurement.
{"formula": "LuNbO4", "space_group": "C2/c", "property": "point defect", "of": {"defect": "Nb on Lu's site"}, "method": {"name": "DD-RSH-CAM supercell at one k-point, with the atoms held where r²SCAN left them after a search in PBEsol, and corrected for its size", "program": "VASP 6.6.1, with our DFT code for the band gap and the permittivities, and pydefect 0.10.1 for the correction", "known_error": "This sort of defect wasn't checked systematically, but donors' levels deeper than 0.1 eV were 0.4 eV from measured ones on average, and anion vacancies' 0.2 eV."}, "notes": ["Charges from +2 to −2 were calculated, in a supercell of 60 atoms whose images lie 9.7 Å apart. There, at one mean-value k-point, away from Γ, VASP relaxed 17 defect structures with PBEsol, and then, with r²SCAN, the best at each charge that the defect held. A relaxation stops, often at its first step in the second functional, once it is predicted to gain under 4 meV more in the first or 8 meV in the second, and that gain is counted. One that runs out of steps may have up to 50 meV left. The size correction (after Kumagai and Oba) uses a static permittivity of 14 to 30 by axis.", "Where Nb has a partly filled d or f shell, its levels are less sure, since its structures and spins are r²SCAN's, and a hybrid too can misplace such a shell.", "Each charge's spin was chosen in PBEsol, at a k-point that splits degenerate levels, so a higher one may be the true one. Places off the site weren't searched at a charge of +2, and so small an ion may lie lower at one. Only the nearest neighbours are listed, so longer bonds may be left out.", "The remaining notes are on the crystal's structure and ground state.", "In a wide-gap oxide of Ti, V, Nb, Ta, Mo or W, the gap in r²SCAN is typically 0 to 15% below the measured edge of absorption, by our tests."], "caution": "Some of these results are doubtful; see the notes after them.", "structure": {"cell": {"a": 7.014, "b": 10.833, "c": 5.054, "beta": 132.17}, "sites": [["Lu", "4e", 0, 0.1282, 0.25], ["Nb", "4e", 0, 0.6097, 0.25], ["O", "8f", 0.1651, 0.2881, 0.6631], ["O", "8f", 0.2499, 0.0324, 0.793]], "relaxed_in": "r²SCAN", "starting_structure": "a calculated one from the Materials Project"}, "values": {"host_band_gap_eV": 6.3, "stable_charges": [2, 1, 0, -1], "transition_levels": [{"charges": "+2/+1", "above_valence_band_eV": 3.57, "below_conduction_band_eV": 2.73}, {"charges": "+1/0", "above_valence_band_eV": 4.72, "below_conduction_band_eV": 1.57}, {"charges": "0/-1", "above_valence_band_eV": 5.67, "below_conduction_band_eV": 0.63}]}, "ground_state": {"method": "r²SCAN", "program": "our DFT code", "energy_above_hull_meV_per_atom": 0, "magnetic_order": "none"}, "notes_on_the_results": {"notes": ["VASP then ran DD-RSH-CAM on five of the defect's structures and on the perfect cell, with the atoms held. Those are the states that were stable in r²SCAN or might become so, and the hybrid hasn't tested any other charge. The valence-band top is the perfect cell's highest level, moved by r²SCAN's step from its k-point to the true top, and the gap of 6.3 eV is DD-RSH-CAM's by our DFT code. DD-RSH-CAM's share of exact exchange falls from 100% at short range to 22% at long range, which is the inverse of the crystal's electronic permittivity, and is half way between at 0.3 Å. Where a band edge is made of d levels whose shell isn't full, DD-RSH-CAM's gap can be far too wide: by 1 to 3 eV in the monoxides from MnO to NiO (Liu et al., 2020, J. Phys.: Condens. Matter 32, 015502). In our tests it is 0.7 eV too wide in TiO₂, whose shell is empty, and in LiCoO₂, whose cobalt has no moment, it is 6.5 eV where HSE06 gives 4.2.", "As the Fermi level rises through the gap, the defect's charge goes from +2 to +1, then 0, then −1. (+2/+1) lies 3.57 eV above the valence-band top and 2.73 eV below the conduction-band bottom. (+1/0) lies 4.72 eV above the valence-band top and 1.57 eV below the conduction-band bottom. (0/−1) lies 5.67 eV above the valence-band top and 0.63 eV below the conduction-band bottom.", "Counting from the valence-band top, the study from r²SCAN's energies, in HSE06's gap of 5.2 eV, has (+2/+1) at 3.24 eV; (+1/0) at 4.07 eV; (0/−1) at 4.70 eV. That puts (+2/+1) 1.99 eV, (+1/0) 1.16 eV and (0/−1) 0.53 eV below HSE06's conduction-band bottom.", "At a charge of +2, it has 8 O at 2.05 to 2.27 Å, where Lu had 8 O at 2.27 to 2.37 Å. At a charge of +1, with one unpaired electron and 92% of the atoms' spin on one Nb, it has 8 O at 2.16 to 2.25 Å, where Lu had 8 O at 2.27 to 2.37 Å. At a charge of 0, with two unpaired electrons and 86% of the atoms' spin on one Nb, it has 8 O at 2.20 to 2.34 Å, where Lu had 8 O at 2.27 to 2.37 Å. At a charge of −1, with three unpaired electrons and 81% of the atoms' spin on two Nb, it has 8 O at 2.16 to 2.36 Å, where Lu had 8 O at 2.27 to 2.37 Å.", "At a charge of −1, DD-RSH-CAM leaves a force of 2.7 eV/Å, net of any in the perfect cell, on an atom, so that state might gain up to some tenths of an eV by relaxing.", "In the study in r²SCAN, the last electron at a charge of −1 is bound hardly more deeply, if at all, than one that traps itself in the perfect crystal, which gains 0.65 eV with its self-interaction avoided. So it may belong or pass to the host, and that charge may not be stable."]}, "run_times": {"this_property": ["Our DFT code, r²SCAN DFPT permittivity and Born charges with their ground state (12 atoms, 75 k-points, further k-points of its own for the field's response): 8 s on 4 vCPUs (AMD EPYC 9R45).", "Our DFT code, RPA@r²SCAN dielectric matrix at one q-point with its ground state (12 atoms, 6 k-points, 1,277 empty bands, 150 eV screening cutoff): 20 s on 16 vCPUs (AMD EPYC).", "Our DFT code, DD-RSH-CAM single point (12 atoms, 45 k-points): 38 s on 16 vCPUs (AMD EPYC).", "Our DFT code, DD-RSH-CAM's screened stand-in single point with band energies (12 atoms, 45 k-points, bands at 6 k-points): 57 s on 16 vCPUs (AMD EPYC).", "Our DFT code, r²SCAN single point (12 atoms, 75 k-points): 7 s on 4 vCPUs (AMD EPYC).", "Our DFT code, HSE06 single point with band energies (12 atoms, 45 k-points, bands at 6 k-points): 54 s on 16 vCPUs (AMD EPYC).", "Our DFT code, r²SCAN single point with band energies (12 atoms, 128 k-points, bands at 4 k-points): 8 s on 4 vCPUs (AMD EPYC).", "Our DFT code, r²SCAN DFPT Γ-point phonons, permittivity and Born charges with their ground state (12 atoms, 75 k-points, further k-points of its own for the field's response): 22 s on 16 vCPUs (AMD EPYC).", "pydefect, finite-size charge corrections, 19 runs: 2 to 4 s each on 4 vCPUs, summing to 46 s.", "Its runs, timed or not, include those on the perfect crystal, and the semilocal search for the defect's structures."]}}